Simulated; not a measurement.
{"formula": "ScCo0.75Pt0.25Si", "space_group": "Pnma", "property": "random alloy", "of": {"alloy": "ScCo1-xPtxSi", "x": 0.25}, "method": {"name": "r²SCAN on a special quasirandom cell of 48 atoms, at 0 K and without the entropy of mixing", "program": "The DFT code, and icet 4.0 for the arrangement", "known_error": "We have no test on such alloys, and in our tests on eight alloys of two metals, the mixing energy missed the measured or fitted one by 17 meV per atom on average, and by 48 in Cu–Au."}, "notes": ["The cell's spins were started in the antiferromagnetic order that was found for ScCoSi. No other start was tried, so a lower state may exist, and a real alloy's spins may be disordered. The mixing energy is taken from each end member's own lowest state, which for ScPtSi has no moments.", "In our tests on metals, r²SCAN made strong magnets' moments 14% too large on average, and gave moments to many that have no magnetic order, which can also shift a mixing energy.", "The cell holds only 4 Pt atoms, so it is a rough stand-in for a random alloy.", "The formation energy is relative to hcp Sc (ferromagnetic in r²SCAN, unlike the real metal; the moments lower that metal by about 40 meV per Sc atom), ferromagnetic fcc Co (lower in r²SCAN than its usual form), fcc Pt and diamond Si.", "r²SCAN puts the magnetic metals Cr, Fe and Co too low in energy beside many of their compounds, so one that has been made can seem unstable, most of all where that element is among its competing phases. In our tests, the formation energies of CoSb, Co₂P, Zr₂Co, HfCo₂, FeGe, FeSi and Cr₃Si lay about 0.1 to 0.2 eV per atom above measured ones, but those of Pt's alloys with Cr or Fe (CrPt₃, FePt, FePt₃ and Fe₃Pt) lay about as far below."], "structure": {"cell": {"a": 6.466, "b": 4.008, "c": 6.975}, "sites": [["Sc", "4c", 0.0047, 0.25, 0.1951], [{"Co": 0.75, "Pt": 0.25}, "4c", 0.3427, 0.25, 0.9355], ["Si", "4c", 0.2076, 0.25, 0.609]], "relaxed_in": "r²SCAN", "starting_structure": "one between the relaxed ScCoSi and ScPtSi, both begun in the structure of ScCoSi, which is a calculated one from the Materials Project"}, "values": {"mixing_energy_meV_per_atom": 7.8, "interaction_parameter_eV_per_shared_site": 0.125, "formation_energy_eV_per_atom": -0.899, "net_spin_moment_μB_per_atom": 0.0, "mean_sizes_of_spin_moments_in_atomic_spheres_μB": {"Co": 0.84}, "density_g_per_cm3": 6.1, "volume_Å3_per_atom": 15.06, "volume_above_vegards_law_percent": 0.4}, "ground_state": {"method": "r²SCAN", "program": "dft", "energy_above_hull_meV_per_atom": 8}, "notes_on_the_results": {"notes": ["The mixing energy takes the end members on the cell's own k-points, and would be 7.9 meV per atom with them on their usual meshes. In our tests on small cells of metals, the k-points left errors of up to 4 meV per atom in the mixing energy.", "Of its spins, 5 of the 12 on Co ended reversed.", "The structure is the supercell's average, in ScCoSi's symmetry, and the atoms lie up to 0.18 Å from its sites. A learned potential took the relaxation's first steps, and DFT finished it."]}, "run_times": {"this_property": ["r²SCAN single point, 15 runs: from 6 s (12 atoms, 180 k-points, light settings) to 3.2 min (24 atoms, 96 k-points, spin-polarised, light settings) on 4 vCPUs, summing to 14 min.", "r²SCAN single point, 5 runs: from 7 s (12 atoms, 560 k-points) to 61 s (24 atoms, 280 k-points, spin-polarised) on 16 vCPUs, summing to 2.5 min.", "r²SCAN relaxation, 2 runs (12 atoms, 224 k-points, spin-polarised, 5 steps): 49 to 94 s each on 4 vCPUs.", "r²SCAN relaxation, 3 runs (spin-polarised, 5 steps): from 4 s to 5 s (both of those: 12 atoms, 224 k-points) on one H100 GPU, summing to 13 s.", "r²SCAN single point with band energies (24 atoms, 280 k-points, bands at 208 k-points, spin-polarised): 87 s on 16 vCPUs (Intel Xeon).", "The learned potential PET-MAD, first guess at the structure, which DFT may not use (12 atoms): 14 s on 4 vCPUs (AMD EPYC).", "r²SCAN single point, 6 runs (12 atoms): from 10 s (168 k-points, light settings) to 24 s (450 k-points) on 4 vCPUs (AMD EPYC), summing to 95 s.", "r²SCAN single point, 3 runs: from 15 s (12 atoms, 600 k-points) to 5.0 min (48 atoms, 150 k-points, spin-polarised) on 16 vCPUs (AMD EPYC), summing to 6.6 min.", "r²SCAN relaxation, 2 runs: 12 s (12 atoms, 192 k-points, 6 steps) and 6.8 min (48 atoms, 4×4×4 k-mesh, spin-polarised, 5 steps) on 16 vCPUs (AMD EPYC).", "r²SCAN relaxation (12 atoms, 90 k-points, 8 steps): 22 s on 4 vCPUs (AMD EPYC).", "r²SCAN single point with band energies (12 atoms, 224 k-points, bands at 219 k-points): 12 s on 16 vCPUs (AMD EPYC).", "The learned potential PET-OMat, relaxations of the shaken end members, with the choice of their supercell (48 atoms): 29 s on 4 vCPUs (AMD EPYC).", "icet and the learned potential PET-OMat, search for a special quasirandom structure, and its relaxation to start DFT from (48 atoms): 39 s on 4 vCPUs (AMD EPYC).", "Together these used 6.1 vCPU-hours and 13 s of an H100.", "Its runs, timed or not, include those on its pure end members."]}}